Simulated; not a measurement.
{"formula": "Dy2ZnS4", "space_group": "Pnma", "property": "dielectric response", "method": {"name": "r²SCAN perturbation theory, at 0 K", "program": "our DFT code", "known_error": "In our tests against measurements, in r²SCAN, electronic permittivities of main-group and closed-shell compounds were typically 4% too high (65 crystals), and static ones under 20 were 4% off (85, mostly measured at room temperature), but no tested crystal had 4f in the core without being an oxide."}, "notes": ["The indices and the reflectance, at normal incidence, hold well below the gap and above the vibrations, and the polarisability is by Clausius and Mossotti's relation. A single permittivity is a mean over directions, and the single index and the reflectance follow from the mean electronic permittivity. The principal indices are listed lowest first, and the birefringence is their spread.", "Tensors have x along a and y in the plane of a and b, and a Born tensor is that of the atom at its site's listed position, with a row for each direction of the field. An element's sites are numbered in the structure's order.", "The listed frequencies are harmonic, at Γ and transverse, with each degenerate set given once. Stability away from Γ wasn't calculated.", "The remaining notes are on the crystal's structure and ground state.", "Dy is calculated as trivalent, with its 4f electrons held in the core, so their moment and levels are left out. Its PAW file is pslibrary's, regenerated with an added f projector that was set by agreement with VASP.", "The gap in r²SCAN is usually too narrow, but the 4f levels that are left out, above all Pr's and Tb's, can really lie inside a wide gap, and make the real one narrower still."], "caution": "The crystal's structure or ground state is in some doubt; see the notes after the results.", "structure": {"cell": {"a": 13.49, "b": 7.879, "c": 6.301}, "sites": [["Dy", "4a", 0, 0, 0], ["Dy", "4c", 0.2336, 0.25, 0.4939], ["Zn", "4c", 0.4081, 0.25, 0.911], ["S", "4c", 0.069, 0.25, 0.7419], ["S", "4c", 0.4098, 0.25, 0.2731], ["S", "8d", 0.1681, 0.5154, 0.2454]], "relaxed_in": "r²SCAN", "starting_structure": "a calculated one from the Materials Project"}, "values": {"static_permittivity": 13.6, "electronic_permittivity": 5.52, "ionic_permittivity": 8.1, "refractive_index": 2.35, "principal_refractive_indices": [2.34, 2.352, 2.355], "birefringence": 0.015, "reflectance_below_the_gap": 0.162, "electronic_polarisability_Å3_per_formula_unit": 24.0, "static_permittivity_tensor": [[13.9, 0, 0], [0, 14.8, 0], [0, 0, 12.2]], "electronic_permittivity_tensor": [[5.47, 0, 0], [0, 5.55, 0], [0, 0, 5.53]], "born_charges_e": [{"site": "Dy1", "mean": 3.79, "tensor": [[3.62, -0.64, 0.2], [-0.59, 4.21, -0.53], [0.23, -0.44, 3.55]]}, {"site": "Dy2", "mean": 4.23, "tensor": [[4.62, 0, 0.19], [0, 4.26, 0], [0.1, 0, 3.81]]}, {"site": "Zn", "mean": 1.89, "tensor": [[1.63, 0, 0], [0, 1.72, 0], [0.01, 0, 2.31]]}, {"site": "S1", "mean": -2.5, "tensor": [[-2.83, 0, 0.73], [0, -2.28, 0], [0.72, 0, -2.37]]}, {"site": "S2", "mean": -2.42, "tensor": [[-2.3, 0, -0.04], [0, -2.23, 0], [-0.05, 0, -2.72]]}, {"site": "S3", "mean": -2.5, "tensor": [[-2.37, 0.19, -0.3], [0.14, -2.84, 0.63], [-0.32, 0.65, -2.29]]}], "infrared_active_frequencies_cm-1": [50, 52, 63, 69, 73, 78, 82, 87, 87, 97, 111, 142, 145, 153, 163, 176, 190, 197, 201, 216, 219, 219, 220, 226, 226, 229, 238, 244, 273, 307, 311, 324, 335, 342, 343], "permittivity_that_each_adds": [0.01, 0.09, 0.02, 0.16, 0.04, 0.23, 0.12, 0.01, 0.05, 0.04, 0.28, 0.46, 0.24, 0.31, 0.12, 0.03, 0.62, 1.53, 1.64, 0.01, 1.14, 0.09, 0.01, 0.01, 0.02, 0.0, 0.1, 0.0, 0.29, 0.19, 0.1, 0.04, 0.02, 0.07, 0.01], "other_optical_frequencies_cm-1": [38, 48, 55, 57, 63, 74, 76, 78, 78, 100, 101, 105, 121, 126, 140, 146, 147, 190, 193, 203, 204, 207, 215, 215, 217, 217, 217, 221, 227, 231, 232, 238, 245, 251, 254, 267, 268, 286, 288, 289, 291, 299, 325, 330, 356, 367], "highest_polar_longitudinal_frequency_cm-1": 366}, "ground_state": {"method": "r²SCAN", "program": "our DFT code", "energy_above_hull_meV_per_atom": 19, "magnetic_order_without_4f_moments": "none"}, "notes_on_the_results": {"notes": ["Of the 8.10 that the ions add to the mean permittivity, 1.64 comes from the vibration at 201 cm⁻¹ (kinetic energy 66% S, 19% Zn and 16% Dy), 1.53 from that at 197 cm⁻¹ (76% S and 19% Dy) and 1.14 from that at 219 cm⁻¹ (67% S and 27% Zn). The lowest vibration that adds 0.1 or more is at 69 cm⁻¹ (84% Dy and 10% S), and adds 0.16. The polar vibrations' mean frequency, weighted by what each adds and taken over inverse squares, is 157 cm⁻¹. That leaves out those under 63 cm⁻¹, which together add only 0.10.", "The lowest optical vibration's kinetic energy is 78% Dy and 18% S, and the highest one's 93% S.", "The structure's symmetry forbids piezoelectricity.", "The remaining notes are on the crystal's structure and ground state.", "Learned potentials relaxed some other structures of this formula and put them higher, and DFT didn't calculate them, so one may still be lower."]}, "run_times": {"this_property": ["Our DFT code, r²SCAN DFPT Γ-point phonons, permittivity and Born charges with their ground state (28 atoms, 24 k-points, 192-point k-mesh for the field's response in a reduced basis): 13 min on 16 vCPUs (AMD EPYC)."]}}